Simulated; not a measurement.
{"formula": "Ag2ZnO2", "space_group": "P4_32_12", "property": "spin–orbit splittings at the band edges", "method": {"name": "r²SCAN with spin–orbit coupling", "program": "dft", "known_error": "In our tests on 11 semiconductors with no atom heavier than tellurium, r²SCAN's split-off energies were typically 5% under the measured ones (in Carrier and Wei, arXiv:cond-mat/0403409), while its gaps are usually too narrow, and its spin splittings have had only one test against measurement (Sakano et al., arXiv:1205.3005)."}, "notes": ["The bands, and so the gap, were made self-consistent with spin–orbit coupling, with no atom moved.", "The remaining notes are on the crystal's structure and ground state.", "r²SCAN puts Cu's and Ag's filled d levels too high, so such a compound's gap is typically 0.8 to 1.5 eV too narrow, and can close."], "structure": {"cell": {"a": 5.957, "c": 7.966}, "sites": [["Ag", "8b", 0.0033, 0.2549, 0.1238], ["Zn", "4a", 0.7873, 0.7873, 0], ["O", "8b", 0.118, 0.7553, 0.0434]], "relaxed_in": "r²SCAN", "starting_structure": "a guess, made by putting other elements into another crystal's structure, and relaxing or resizing it with learned potentials"}, "values": {"r²SCAN_gap_without_the_coupling_eV": 0.53, "r²SCAN_gap_with_the_coupling_eV": 0.51, "valence_top_at": "Γ", "conduction_bottom_at": "Γ", "valence_spin_splitting_meV": 0, "valence_spin_splitting_coefficient_α_eV_Å": "under 0.05", "conduction_spin_splitting_meV": 0, "conduction_spin_splitting_coefficient_α_eV_Å": "under 0.05"}, "ground_state": {"method": "r²SCAN", "program": "dft", "energy_above_hull_meV_per_atom": 12, "magnetic_order": "none"}, "notes_on_the_results": {"notes": ["Without the coupling, the valence edge at Γ has three levels within 296 meV. With it, the second pair of levels there lies 282 meV lower than the first, and the third 380 meV lower. The closest fit to one threefold level has a split-off energy of 176 meV, with the reverse of the coupling's sign in p orbitals. That doesn't count as a value, since unrelated levels can fit an energy so far under their spread by chance.", "Without the coupling, the conduction edge isn't a threefold level that lies clear of the other bands, so it gets no split-off energy.", "Spins at the valence edge: the band's two branches lie within 1 meV of each other. Near Γ they have no splitting that is linear in k, or one with a coefficient under 0.05 eV Å. The fit gives about 0.045, which is too small to be resolved here.", "Spins at the conduction edge: the band's two branches lie within 1 meV of each other. Near Γ they have no splitting that is linear in k, or one with a coefficient under 0.05 eV Å. The fit gives about 0.015, which is too small to be resolved here."]}, "run_times": {"this_property": ["r²SCAN+SOC single point with band energies (20 atoms, 64 k-points, with a search for the band edges over many further k-points): 84 s on 16 vCPUs (AMD EPYC)."]}}